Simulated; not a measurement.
{"formula": "LiTlHgF6", "space_group": "P-31c", "property": "electric field gradients and quadrupole couplings", "method": {"name": "r²SCAN", "program": "dft", "known_error": "These runs use's own PAW data, which differ from the ground state's."}, "notes": ["The gradients are for atoms at rest. Vzz is the tensor's principal value of largest size. A coupling is the size of eQVzz/h, for the isotope's tabulated quadrupole moment Q (Stone, IAEA, INDC(NDS)-0833, 2021).", "Spin–orbit coupling is left out, which can move the gradients at and beside Tl and Hg. In our tests it moved some heavy elements' by next to nothing, and Bi's in Bi₂Se₃ by over half.", "We haven't compared a gradient at Tl and Hg with measurement, so the known error doesn't cover it.", "The remaining notes are on the crystal's structure and ground state.", "The gap of a halide in r²SCAN is typically 25 to 35% too narrow, by our tests.", "With spin–orbit coupling a gap in r²SCAN is usually too narrow, so it needn't be nearer the real one than the gap without."], "structure": {"cell": {"a": 5.463, "c": 9.67}, "sites": [["Li", "2c", "1/3", "2/3", 0.25], ["Tl", "2d", "2/3", "1/3", 0.25], ["Hg", "2b", 0, 0, 0], ["F", "12i", 0.0204, 0.3601, 0.1345]], "relaxed_in": "r²SCAN", "starting_structure": "a calculated one from the Alexandria database"}, "values": {"sites": {"Li": {"Vzz_1e21_V_per_m2": -0.031, "asymmetry": 0.0, "isotope": "7Li", "quadrupole_coupling_size_MHz": 0.03, "highest_NQR_line_MHz": 0.015}, "Tl": {"Vzz_1e21_V_per_m2": 12.5, "asymmetry": 0.0}, "Hg": {"Vzz_1e21_V_per_m2": 1.27, "asymmetry": 0.0, "Vzz_axis": "along c", "isotope": "201Hg", "quadrupole_coupling_size_MHz": 11.9, "highest_NQR_line_MHz": 5.96}, "F": {"Vzz_1e21_V_per_m2": 10.0, "asymmetry": 0.73}}}, "ground_state": {"method": "r²SCAN", "program": "dft", "energy_above_hull_meV_per_atom": 48, "magnetic_order": "none"}, "run_times": {"this_property": ["r²SCAN single point with electric field gradients (18 atoms, 196 k-points): 24 s on 4 vCPUs (Intel Xeon)."]}}